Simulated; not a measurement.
{"formula": "Sr3Ca4Sn3N2", "space_group": "Cmmm", "property": "band gap", "method": {"name": "HSE06, without phonons or spin–orbit coupling, but for the values that name the coupling", "program": "dft", "known_error": "In our tests HSE06 closed several narrow gaps, of up to 0.3 eV, and an optical one of 0.75 eV. A zero can also be false where the real crystal has a lower symmetry."}, "notes": ["The calculation keeps the crystal's symmetry, so it could miss a gap that needs orbitals or charges to order, or atoms to pair."], "caution": "The crystal's structure or ground state is in some doubt; see the notes after the results.", "values": {"band_gap_eV": 0.0, "band_gap_with_spin_orbit_eV": 0.0}, "structure": {"cell": {"a": 4.875, "b": 24.703, "c": 5.211}, "sites": [["Sr", "2a", 0, 0, 0], ["Sr", "4j", 0, 0.1003, 0.5], ["Ca", "4i", 0, 0.1999, 0], ["Ca", "4i", 0, 0.3984, 0], ["Sn", "2c", 0.5, 0, 0.5], ["Sn", "4j", 0, 0.289, 0.5], ["N", "4i", 0, 0.1091, 0]], "relaxed_in": "r²SCAN", "starting_structure": "a calculated one from the Open Quantum Materials Database"}, "ground_state": {"method": "r²SCAN", "program": "dft", "energy_above_hull_meV_per_atom": 11, "band_gap_eV": 0.0, "band_gap_with_spin_orbit_eV": 0.0, "magnetic_order": "none"}, "notes_on_the_results": {"notes": ["The valence and conduction bands overlap, by at least 0.44 eV.", "When HSE06 is made self-consistent with spin–orbit coupling, any gap is still under 0.05 eV.", "The remaining notes are on the crystal's structure and ground state.", "The ground state's bands, in r²SCAN, touch or overlap only slightly, and that functional can close a real gap."]}, "run_times": {"this_property": ["HSE06 single point with band energies (12 atoms, 60 k-points, bands at 8 k-points): 22 s on 16 vCPUs (AMD EPYC).", "HSE06+SOC single point with band energies (12 atoms, 60 k-points, bands at 3 k-points): 2.4 min on 32 vCPUs (AMD EPYC).", "Together these used 82 vCPU-minutes."]}}